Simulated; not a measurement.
{"formula": "Hf3MnRu2", "space_group": "P4/mmm", "property": "orbital make-up of the electronic states", "method": {"name": "r²SCAN, with Löwdin's projections of the states", "program": "our DFT code", "known_error": "In our tests on 61 crystals, our DFT code and VASP agreed within 0.05 eV on a centre and 1 point on a share nine times in ten, but another choice of orbitals often changes a share by 10 to 60% of itself, and typically moves a centre by 0.1 eV, or by 0.3 for an early metal's d and 0.7 for a metal's p."}, "notes": ["Our DFT code projects the states on free atoms' orbitals, made orthogonal by Löwdin's method, and our own script averages over energy, so counts and shares are approximate.", "A shell's centre is the mean energy of the middle 80% of its filled states, over all its element's atoms, and its marks are the means around their 10% and 90% points. Its count includes its share of the bonds, so a formally empty shell has one too.", "Energies are from the Fermi level, and states are counted down to −12 eV, or −17 for Hf 5d. A shell may have gaps between its marks, so its centre is a mean and needn't be a level. Weight in a distant band can pull a mark far out, and the centre too.", "Densities of states are of both spins, and are converged to about 5%, except beside narrow peaks and in dips. Those at the Fermi level are averaged over about 0.1 eV, so beside a steep edge they take in its tail.", "The rest of the states lies in shells that aren't named, such as most elements' outer s, or in no orbital, as between the atoms. Most metals' empty p shells aren't projected on, so their neighbours' counts and shares take in part of that weight.", "These states are calculated without spin–orbit coupling, which would split Hf 5d.", "The remaining notes are on the crystal's structure and ground state.", "r²SCAN can give a metal moments that are too large, or that the real one lacks, and can choose the wrong order."], "structure": {"cell": {"a": 3.222, "c": 9.752}, "sites": [["Hf", "1a", 0, 0, 0], ["Hf", "2g", 0, 0, 0.331], ["Mn", "1d", 0.5, 0.5, 0.5], ["Ru", "2h", 0.5, 0.5, 0.1651]], "relaxed_in": "r²SCAN", "starting_structure": "a calculated one from the Alexandria database"}, "values": {"filled_shells": {"Hf 5d": {"electrons_per_atom": 3.0, "centre_eV": -2.68, "lower_mark_eV": -4.5, "upper_mark_eV": -0.7}, "Mn 3d": {"electrons_per_atom": 5.8, "centre_eV": -2.14, "lower_mark_eV": -3.5, "upper_mark_eV": -0.5}, "Ru 4d": {"electrons_per_atom": 7.4, "centre_eV": -2.82, "lower_mark_eV": -4.4, "upper_mark_eV": -1.5}}, "states_at_the_fermi_level_per_eV_per_atom": 0.36, "mean_states_per_eV_per_atom_in_ranges_from_the_fermi_level": {"−1.5 to 0 eV": 0.62, "−0.3 to 0 eV": 0.53, "0 to 0.3 eV": 0.39, "0 to 1.5 eV": 0.74}, "shares_at_the_fermi_level_percent": {"Hf 5d": 34, "Mn 3d": 31, "Ru 4d": 16, "the rest": 19}, "states_at_the_fermi_level_per_eV_per_atom_of_its_element": {"Hf 5d": 0.24, "Mn 3d": 0.67, "Ru 4d": 0.17}}, "ground_state": {"method": "r²SCAN", "program": "our DFT code", "energy_above_hull_meV_per_atom": 49, "magnetic_order": "antiferromagnetic"}, "notes_on_the_results": {"notes": ["Within 1.5 eV of the Fermi level the density of states, per eV and atom and averaged over about 0.1 eV, is highest (1.35) at the lower end of that range. Within 1.5 eV of the Fermi level it is lowest (0.35) at +0.05 eV."]}, "run_times": {"this_property": ["Our DFT code, r²SCAN single point with density of states (12 atoms, 363 k-points, 1,600-point k-mesh for the density of states, spin-polarised): 3.4 min on 16 vCPUs (AMD EPYC)."]}}